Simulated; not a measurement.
{"formula": "In2TeO6", "space_group": "P321", "property": "point defect", "of": {"defect": "C on O's site", "site": ["O", "6g", 0.0864, 0.2059, 0.2194]}, "method": {"name": "HSE06 supercell at one k-point, with the atoms held where r²SCAN left them after a search in PBEsol, and corrected for its size", "program": "VASP 6.6.1, with our DFT code for the band gap and the permittivities, and pydefect 0.10.1 for the correction"}, "notes": ["The remaining notes are on the crystal's structure and ground state.", "The gap of an oxide of Zn, Cd, In or tetravalent Sn in r²SCAN is often half the real one."], "caution": "Some of these results are doubtful; see the notes after them.", "values": {"host_band_gap_eV": 3.09, "stable_charges": [4, 2, 0], "further_charges_may_be_stable": true, "transition_levels": [{"charges": "+4/+2", "above_valence_band_eV": 2.52, "below_conduction_band_eV": 0.57}, {"charges": "+2/0", "above_valence_band_eV": 2.72, "below_conduction_band_eV": 0.36}]}, "structure": {"cell": {"a": 8.923, "c": 4.845}, "sites": [["In", "3e", 0.3698, 0, 0], ["In", "3f", 0.7065, 0, 0.5], ["Te", "1a", 0, 0, 0], ["Te", "2d", "1/3", "2/3", 0.4913], ["O", "6g", 0.0864, 0.2059, 0.2194], ["O", "6g", 0.1285, 0.5887, 0.2677], ["O", "6g", 0.2206, 0.46, 0.7148]], "relaxed_in": "r²SCAN", "starting_structure": "a calculated one from the Materials Project"}, "ground_state": {"method": "r²SCAN", "program": "our DFT code", "energy_above_hull_meV_per_atom": 0, "magnetic_order": "none"}, "notes_on_the_results": {"notes": ["Charges from +4 to −2 were calculated, in a supercell of 81 atoms whose images lie 10.2 Å apart. There, at one mean-value k-point, away from Γ, VASP relaxed 25 defect structures with PBEsol, and then, with r²SCAN, the best at each charge that the defect held. A relaxation stops, often at its first step in the second functional, once it is predicted to gain under 4 meV more in the first or 8 meV in the second, and that gain is counted. One that runs out of steps may have up to 50 meV left. The size correction (after Kumagai and Oba) uses a static permittivity of 11.3 to 11.7 by axis. Of three sites it is on the one that is lowest at a charge of −2, by 0.22 and 0.29 eV in PBEsol. Its other charges were started only there, and on another site its levels may differ.", "VASP then ran HSE06 on five of the defect's structures and on the perfect cell, with the atoms held. Those are the states that were stable in r²SCAN or might become so, and the hybrid hasn't tested any other charge. The valence-band top is the perfect cell's highest level, moved by r²SCAN's step from its k-point to the true top, and the gap of 3.1 eV is HSE06's by our DFT code. These values leave out spin–orbit coupling, which hardly changes the ground state's gap.", "As the Fermi level rises through the gap, the defect's charge goes from +4 to +2, then 0. (+4/+2) lies 2.52 eV above the valence-band top and 0.57 eV below the conduction-band bottom. It takes more than one electron at once, but there the charge +3 lies 0.03 eV higher, so near that a negative U isn't shown. (+2/0) lies 2.72 eV above the valence-band top and 0.36 eV below the conduction-band bottom. It takes more than one electron at once, but there the charge +1 lies 0.06 eV higher, so near that a negative U isn't shown. No negative state was found to be stable in the gap.", "Counting from the valence-band top, the study from r²SCAN's energies, in the same gap, has (+4/+3) at 2.47 eV; (+3/+2) at 2.50 eV; (+2/0) at 2.76 eV.", "At a charge of 0, it has 3 O at 1.26 to 1.30 Å, where O had 1 Te at 1.92 Å and 2 In at 2.11 to 2.23 Å (of which 2 In are now 2.72 to 4.99 Å away and 1 Te is now 2.94 Å away), and lies 2.8 Å off the site, and 2 O atoms have moved 1.0 Å towards the defect's site. At a charge of +2, it has 3 O at 1.26 to 1.31 Å, where O had 1 Te at 1.92 Å and 2 In at 2.11 to 2.23 Å (of which 2 In are now 2.84 to 5.17 Å away and 1 Te is now 3.28 Å away), and lies 3.0 Å off the site, and one In atom has moved 0.9 Å away from the defect's site. At a charge of +4, it has 3 O at 1.29 Å, where O had 1 Te at 1.92 Å and 2 In at 2.11 to 2.23 Å (of which 2 In are now 2.82 to 5.39 Å away and 1 Te is now 3.44 Å away), and lies 3.2 Å off the site, and one In atom has moved 0.9 Å away from the defect's site.", "At a charge of +2, HSE06 leaves a force of 0.8 eV/Å, net of any in the perfect cell, on an atom, so that state might gain up to some tenths of an eV by relaxing.", "Not every starting structure settled in the search for a distortion that traps an electron at a charge of +2, so a lower state at a charge of +1 may have been missed.", "No charge more positive than +4 was calculated, though it may reach one, so a level may be missing. At a charge of 0, +2 and +4 it has moved so far that it is really an interstitial beside a vacancy. Only the nearest neighbours are listed, so longer bonds may be left out.", "HSE06 often makes so wide a gap too narrow, by a few tenths of an eV or, in the widest, by over 2 eV, so levels may lie further from one edge or both than is given, and one just inside the true gap may be missed.", "The remaining notes are on the crystal's structure and ground state.", "An estimate puts this formula's other structure higher. It rests on a stored DFT result in our DFT code's r²SCAN+rVV10, shifted by a fit to the scale of our DFT code's r²SCAN. Only the shift depends on a structure that a learned potential relaxed."], "on_the_method": {"known_error": "Only two deep acceptors' levels were checked, which were 0.06 and 0.13 eV deeper than measured."}}, "run_times": {"this_property": ["Our DFT code, r²SCAN single point (27 atoms, 36 k-points): 20 s on 4 vCPUs (Intel Xeon 6975P-C).", "Our DFT code, HSE06 single point with band energies (27 atoms, 36 k-points, bands at 1 k-point): 66 s on 16 vCPUs (AMD EPYC).", "Our DFT code, r²SCAN single point with band energies (27 atoms, 72 k-points, bands at 4 k-points): 27 s on 4 vCPUs (Intel Xeon 6975P-C).", "Our DFT code, r²SCAN DFPT Γ-point phonons, permittivity and Born charges with their ground state (27 atoms, 45 k-points, further k-points of its own for the field's response): 2.2 min on 16 vCPUs (AMD EPYC).", "pydefect, finite-size charge corrections, 32 runs: 2 to 4 s each on 4 vCPUs, summing to 77 s.", "Its runs, timed or not, include those on the perfect crystal, and the semilocal search for the defect's structures."]}}